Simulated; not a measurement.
{"material": "amorphous Hf₂Y₂O₇ on Ga₂AsSb", "family": "amorphous insulators on silicon, germanium and other cubic channels", "design": {"channel": "Ga2AsSb", "host": "Y", "guest": "Hf", "share": 0.5, "nitrogen": 0}, "what": "one periodic stack of amorphous Hf₂Y₂O₇ and Ga₂AsSb(001), with two interfaces", "formula": "Ga48Hf24Y24As20O96Sb20", "method": "A stack is periodic, with two abrupt interfaces on Ga₂AsSb(001), and has no native oxide, interlayer, hydrogen or fixed charge. Both of the channel's faces end in Ga. The insulator has just enough extra anions to take the electrons of the faces' cut bonds. The channel is an unstrained, ordered cell of eight atoms, and not a random alloy. The insulator was melted and quenched between the faces by the learned potential PET-MAD, with every mass set to 25 u, under restraints that keep the channel whole, its back bonds free of anions, the anions apart and the film unpolarised. Then r²SCAN relaxed it for up to about eight steps at one k-point, with the channel's inner planes held, and lined up the two sides by the potentials at their atoms. The insulator's edges are medians over 6 cells of the glass alone, which PET-MAD quenched and r²SCAN relaxed. They are from PBE0 with 1/ε∞ of exact exchange, in one snapshot of PET-MAD's zero-point and 300 K vibrations. The channel's edges are HSE06's at r²SCAN's lattice, with the valence edge raised as spin–orbit coupling raises r²SCAN's. The code is our DFT code, but for the channel's lattice and spin–orbit shift and the glass's ε∞, which are VASP's.", "check_against_measurements": {"summary": "This method failed its check, against internal photoemission from one group on 12 channels and photoemission from seven groups on silicon. Between channels, a change in the insulator's conduction edge over the channel's valence edge was 0.68 eV off (root mean square), where 0.5 was allowed and predicting no change gives 0.70. A change of insulator was 0.69 eV off for electrons, against 0.64, and 0.87 for holes, against 0.92. Without silica, both were about twice as far off as predicting no change. Against internal photoemission, the conduction edges of insulators other than silica lay 0.5 eV too low on silicon, on average, and 0.5 eV too high on germanium. Barriers for holes were 0.7 eV too high on average, and Al₂O₃'s and HfO₂'s on silicon 0.9 to 2.3 eV too high. Nine of the alloy channels weren't compared, SiGe among them. The channel's gap, which the barrier for electrons subtracts, is unchecked, as are the density, the permittivity and the bonds.", "properties": {}}, "caveats": ["The potential feels no long-range field, and it sets where the ions near the interface end up, and so the interface's dipole. Melting eight pairs again in r²SCAN moved their mean barriers by up to 0.7 eV, and the standard errors leave that out.", "A stack has a gap if r²SCAN gives it over 0.3 eV at its one k-point. The others are averaged in, and the mean is unsound if they are the majority.", "By our own rule, a cell is partly crystallised if its cations' strongest Bragg peak is over half a perfect crystal's. Glassy ones have 0.15 to 0.4 of it, and some lie between.", "The hybrid's gaps of these glasses can miss those of real films by about 2 eV either way. Silica's is 9.9 eV against a measured 8.9 (Afanas'ev and Stesmans, 2000)."], "this_stack": {"electron_barrier_ev": 2.459, "hole_barrier_ev": 3.321, "r2scan_gap_at_one_k_point_ev": 1.223}, "mean_of_all_stacks": {"electron_barrier_ev": 2.508, "hole_barrier_ev": 3.271, "percent_with_a_gap": 100.0}, "partly_crystallised": false, "strongest_bragg_peak_of_the_cations": 0.337, "mean_atom_of_the_channel_faces": {"bonds_to_insulator_anions": 2.0, "bonds_to_insulator_cations": 0.0, "bonds_along_the_face": 0.0, "share_with_under_four_bonds": 0.062}, "largest_force_left_ev_angstrom": 0.072, "quench_ps": 14.1, "structure_from_learned_potential": {"lattice_angstrom": [[11.814, 0.0, 0.0], [0.0, 11.814, 0.0], [0.0, 0.0, 31.238]], "sites_fractional": [["Ga", 0.0366, 0.985, 0.4683], ["Ga", 0.2018, 0.2127, 0.4633], ["Ga", 0.9714, 0.4861, 0.4808], ["Ga", 0.2795, 0.7647, 0.4679], ["Ga", 0.5099, 0.9586, 0.4826], ["Ga", 0.7832, 0.279, 0.4809], ["Ga", 0.5737, 0.519, 0.4793], ["Ga", 0.7422, 0.762, 0.4665], ["As", 0.1118, 0.3775, 0.4297], ["Sb", 0.3921, 0.124, 0.4357], ["As", 0.1468, 0.8709, 0.4198], ["Sb", 0.3911, 0.6031, 0.4314], ["As", 0.6497, 0.3782, 0.4281], ["Sb", 0.8783, 0.1167, 0.4313], ["As", 0.6229, 0.8807, 0.4218], ["Sb", 0.8842, 0.6315, 0.4261], ["Ga", 0.0046, 0.2456, 0.3799], ["Ga", 0.2557, 0.0114, 0.3786], ["Ga", 0.0164, 0.753, 0.3771], ["Ga", 0.2419, 0.4993, 0.3811], ["Ga", 0.5139, 0.2549, 0.3823], ["Ga", 0.7426, 0.0064, 0.3783], ["Ga", 0.5035, 0.7431, 0.3796], ["Ga", 0.7486, 0.5076, 0.3781], ["As", 0.125, 0.125, 0.3309], ["Sb", 0.375, 0.375, 0.3309], ["As", 0.125, 0.625, 0.3309], ["Sb", 0.375, 0.875, 0.3309], ["As", 0.625, 0.125, 0.3309], ["Sb", 0.875, 0.375, 0.3309], ["As", 0.625, 0.625, 0.3309], ["Sb", 0.875, 0.875, 0.3309], ["Ga", 0.0087, 0.0, 0.2836], ["Ga", 0.2413, 0.25, 0.2836], ["Ga", 0.0087, 0.5, 0.2836], ["Ga", 0.2413, 0.75, 0.2836], ["Ga", 0.5087, 0.0, 0.2836], ["Ga", 0.7413, 0.25, 0.2836], ["Ga", 0.5087, 0.5, 0.2836], ["Ga", 0.7413, 0.75, 0.2836], ["As", 0.125, 0.375, 0.2364], ["Sb", 0.375, 0.125, 0.2364], ["As", 0.125, 0.875, 0.2364], ["Sb", 0.375, 0.625, 0.2364], ["As", 0.625, 0.375, 0.2364], ["Sb", 0.875, 0.125, 0.2364], ["As", 0.625, 0.875, 0.2364], ["Sb", 0.875, 0.625, 0.2364], ["Ga", 0.0087, 0.25, 0.1891], ["Ga", 0.2413, 0.0, 0.1891], ["Ga", 0.0087, 0.75, 0.1891], ["Ga", 0.2413, 0.5, 0.1891], ["Ga", 0.5087, 0.25, 0.1891], ["Ga", 0.7413, 0.0, 0.1891], ["Ga", 0.5087, 0.75, 0.1891], ["Ga", 0.7413, 0.5, 0.1891], ["As", 0.125, 0.125, 0.1418], ["Sb", 0.375, 0.375, 0.1418], ["As", 0.125, 0.625, 0.1418], ["Sb", 0.375, 0.875, 0.1418], ["As", 0.625, 0.125, 0.1418], ["Sb", 0.875, 0.375, 0.1418], ["As", 0.625, 0.625, 0.1418], ["Sb", 0.875, 0.875, 0.1418], ["Ga", 0.0146, 0.0015, 0.0932], ["Ga", 0.2407, 0.2532, 0.0909], ["Ga", 0.0062, 0.5028, 0.0963], ["Ga", 0.2428, 0.7506, 0.0953], ["Ga", 0.5118, 0.0072, 0.0899], ["Ga", 0.7366, 0.2525, 0.0938], ["Ga", 0.5192, 0.4924, 0.0946], ["Ga", 0.7393, 0.7487, 0.0956], ["As", 0.1094, 0.3795, 0.0467], ["Sb", 0.3895, 0.1473, 0.0365], ["As", 0.1447, 0.8855, 0.0467], ["Sb", 0.3767, 0.6219, 0.0501], ["As", 0.6237, 0.3717, 0.046], ["Sb", 0.8738, 0.1219, 0.0466], ["As", 0.639, 0.8725, 0.0444], ["Sb", 0.8791, 0.633, 0.049], ["Ga", 0.96, 0.2841, 0.9994], ["Ga", 0.2832, 0.9897, 0.9932], ["Ga", 0.0221, 0.7595, 0.0066], ["Ga", 0.2098, 0.5309, 0.008], ["Ga", 0.4972, 0.2434, 0.9676], ["Ga", 0.8091, 0.9481, 0.9992], ["Ga", 0.4854, 0.773, 0.0062], ["Ga", 0.7592, 0.4909, 0.005], ["Hf", 0.3007, 0.1239, 0.8868], ["O", 0.4959, 0.1448, 0.5942], ["O", 0.038, 0.5445, 0.7154], ["O", 0.5132, 0.5594, 0.8805], ["O", 0.1698, 0.0551, 0.6534], ["Y", 0.8386, 0.0563, 0.8192], ["O", 0.6966, 0.8631, 0.6075], ["O", 0.2653, 0.5575, 0.6196], ["O", 0.3651, 0.1679, 0.8232], ["O", 0.9992, 0.6627, 0.6183], ["O", 0.851, 0.8571, 0.8592], ["Hf", 0.9325, 0.9224, 0.9098], ["Hf", 0.8486, 0.0526, 0.6414], ["O", 0.9576, 0.0671, 0.8768], ["O", 0.5496, 0.0209, 0.6736], ["O", 0.7103, 0.1927, 0.5216], ["O", 0.932, 0.9033, 0.6663], ["O", 0.1058, 0.6402, 0.9815], ["Y", 0.8177, 0.7355, 0.6424], ["O", 0.8711, 0.388, 0.5086], ["Y", 0.1955, 0.1159, 0.7801], ["O", 0.5562, 0.2675, 0.8113], ["O", 0.1585, 0.5129, 0.7887], ["O", 0.5385, 0.39, 0.9509], ["O", 0.051, 0.4139, 0.8978], ["O", 0.6373, 0.6595, 0.4902], ["O", 0.0152, 0.3186, 0.8229], ["Y", 0.7158, 0.3546, 0.9234], ["O", 0.4221, 0.5872, 0.6853], ["O", 0.5038, 0.8163, 0.7202], ["Hf", 0.3549, 0.8691, 0.7527], ["Y", 0.1088, 0.0428, 0.5628], ["O", 0.9361, 0.1824, 0.6624], ["O", 0.1984, 0.025, 0.8432], ["Y", 0.8936, 0.4865, 0.5799], ["O", 0.7421, 0.2905, 0.6991], ["O", 0.3896, 0.8636, 0.4899], ["O", 0.0164, 0.2137, 0.9525], ["O", 0.329, 0.6971, 0.766], ["O", 0.7072, 0.5535, 0.9518], ["O", 0.5025, 0.7182, 0.9502], ["Hf", 0.164, 0.858, 0.8429], ["O", 0.0526, 0.7374, 0.8204], ["O", 0.5292, 0.4149, 0.626], ["O", 0.3799, 0.2412, 0.9243], ["Y", 0.6413, 0.7335, 0.5572], ["Hf", 0.8965, 0.1999, 0.7272], ["O", 0.7145, 0.0902, 0.6051], ["Hf", 0.6881, 0.4231, 0.6601], ["O", 0.9492, 0.04, 0.7618], ["O", 0.5165, 0.9232, 0.7915], ["O", 0.6661, 0.0569, 0.8449], ["Hf", 0.8459, 0.3663, 0.8188], ["O", 0.7335, 0.8334, 0.7005], ["Hf", 0.5667, 0.9912, 0.609], ["O", 0.6985, 0.6536, 0.7743], ["O", 0.7209, 0.673, 0.8576], ["Hf", 0.6343, 0.541, 0.8204], ["O", 0.9258, 0.0286, 0.585], ["O", 0.2427, 0.4868, 0.9529], ["Y", 0.1267, 0.6842, 0.7534], ["O", 0.4427, 0.2931, 0.7372], ["Hf", 0.1584, 0.4065, 0.842], ["O", 0.0747, 0.2199, 0.7291], ["Y", 0.603, 0.2938, 0.5685], ["O", 0.2235, 0.734, 0.5215], ["O", 0.799, 0.2178, 0.7846], ["Y", 0.3561, 0.615, 0.829], ["O", 0.4799, 0.4932, 0.7917], ["O", 0.8454, 0.3771, 0.9765], ["O", 0.2964, 0.8763, 0.6929], ["O", 0.4551, 0.6975, 0.5827], ["O", 0.7829, 0.9769, 0.9415], ["Hf", 0.0986, 0.5614, 0.9207], ["O", 0.3232, 0.2347, 0.6469], ["Y", 0.3891, 0.4309, 0.9171], ["Hf", 0.5213, 0.0909, 0.8123], ["O", 0.748, 0.9097, 0.7803], ["O", 0.2961, 0.0456, 0.555], ["O", 0.3999, 0.8878, 0.9821], ["Y", 0.1203, 0.8786, 0.6587], ["Y", 0.3974, 0.3989, 0.6799], ["O", 0.2247, 0.308, 0.7846], ["Hf", 0.008, 0.2343, 0.8916], ["O", 0.5235, 0.6999, 0.8142], ["O", 0.08, 0.8558, 0.8983], ["Y", 0.5211, 0.6347, 0.7386], ["O", 0.7135, 0.4277, 0.7785], ["Hf", 0.3309, 0.1988, 0.5821], ["O", 0.1143, 0.1122, 0.4925], ["Hf", 0.6257, 0.2944, 0.7484], ["Y", 0.3557, 0.722, 0.6507], ["Y", 0.4183, 0.5101, 0.5769], ["O", 0.8442, 0.2698, 0.8757], ["O", 0.7706, 0.8383, 0.5165], ["O", 0.9233, 0.3738, 0.7474], ["O", 0.1978, 0.5704, 0.8713], ["Y", 0.1176, 0.2489, 0.6499], ["O", 0.164, 0.8595, 0.5926], ["O", 0.1731, 0.7033, 0.6812], ["Hf", 0.0985, 0.393, 0.7441], ["O", 0.1581, 0.2155, 0.5834], ["Hf", 0.1129, 0.5529, 0.6514], ["O", 0.7866, 0.0504, 0.7054], ["O", 0.0031, 0.5695, 0.5288], ["O", 0.774, 0.5634, 0.6762], ["O", 0.3338, 0.4152, 0.8496], ["Hf", 0.6208, 0.6537, 0.9133], ["O", 0.6283, 0.1864, 0.9425], ["O", 0.1911, 0.8768, 0.7766], ["O", 0.5655, 0.4691, 0.5345], ["O", 0.5671, 0.9515, 0.5397], ["O", 0.4157, 0.9118, 0.6202], ["O", 0.0252, 0.4225, 0.6256], ["O", 0.9419, 0.7457, 0.7403], ["Hf", 0.8722, 0.8969, 0.7309], ["O", 0.5922, 0.8362, 0.8864], ["O", 0.8966, 0.5405, 0.8135], ["O", 0.9561, 0.6426, 0.9033], ["Y", 0.6309, 0.0283, 0.9102], ["O", 0.7196, 0.4405, 0.861], ["O", 0.5977, 0.1117, 0.7546], ["O", 0.7497, 0.3728, 0.6034], ["O", 0.3395, 0.0459, 0.746], ["Hf", 0.6433, 0.8135, 0.8227], ["Hf", 0.6205, 0.9516, 0.7245], ["O", 0.454, 0.0289, 0.88], ["O", 0.1774, 0.2424, 0.8742], ["O", 0.3924, 0.3321, 0.5545], ["Hf", 0.9077, 0.6851, 0.8473], ["Y", 0.0593, 0.7414, 0.5501], ["O", 0.5781, 0.4366, 0.7105], ["Y", 0.4051, 0.8633, 0.9111], ["O", 0.1956, 0.4051, 0.6903], ["O", 0.7703, 0.6338, 0.5877], ["Y", 0.352, 0.0519, 0.6733], ["Y", 0.8529, 0.5634, 0.7414], ["O", 0.0216, 0.9078, 0.5186], ["O", 0.9329, 0.8597, 0.9748], ["Y", 0.3386, 0.8628, 0.558], ["Hf", 0.3986, 0.3295, 0.7975], ["O", 0.3079, 0.7849, 0.8603], ["Y", 0.7759, 0.0127, 0.5416], ["O", 0.269, 0.0088, 0.9335]]}, "structure_after_r2scan": {"lattice_angstrom": [[11.814, 0.0, 0.0], [0.0, 11.814, 0.0], [0.0, 0.0, 31.238]], "sites_fractional": [["Ga", 0.031, 0.9783, 0.4684], ["Ga", 0.1946, 0.2063, 0.4652], ["Ga", 0.9612, 0.473, 0.4809], ["Ga", 0.2665, 0.7584, 0.4647], ["Ga", 0.4946, 0.9517, 0.4806], ["Ga", 0.7723, 0.2672, 0.4795], ["Ga", 0.5592, 0.5107, 0.4776], ["Ga", 0.7322, 0.7523, 0.4661], ["As", 0.1069, 0.3702, 0.4303], ["Sb", 0.3858, 0.1227, 0.4357], ["As", 0.1397, 0.8691, 0.4179], ["Sb", 0.3839, 0.6002, 0.4299], ["As", 0.6443, 0.3738, 0.4272], ["Sb", 0.8748, 0.1108, 0.431], ["As", 0.6166, 0.8753, 0.4215], ["Sb", 0.8805, 0.6262, 0.427], ["Ga", 0.001, 0.2411, 0.3798], ["Ga", 0.2529, 0.0095, 0.3784], ["Ga", 0.0108, 0.7477, 0.3768], ["Ga", 0.2374, 0.4942, 0.3808], ["Ga", 0.5116, 0.2525, 0.3819], ["Ga", 0.7384, 0.002, 0.3785], ["Ga", 0.5, 0.7392, 0.379], ["Ga", 0.7455, 0.5047, 0.3782], ["As", 0.125, 0.125, 0.3309], ["Sb", 0.375, 0.375, 0.3309], ["As", 0.125, 0.625, 0.3309], ["Sb", 0.375, 0.875, 0.3309], ["As", 0.625, 0.125, 0.3309], ["Sb", 0.875, 0.375, 0.3309], ["As", 0.625, 0.625, 0.3309], ["Sb", 0.875, 0.875, 0.3309], ["Ga", 0.0087, 0.0, 0.2836], ["Ga", 0.2413, 0.25, 0.2836], ["Ga", 0.0087, 0.5, 0.2836], ["Ga", 0.2413, 0.75, 0.2836], ["Ga", 0.5087, 0.0, 0.2836], ["Ga", 0.7413, 0.25, 0.2836], ["Ga", 0.5087, 0.5, 0.2836], ["Ga", 0.7413, 0.75, 0.2836], ["As", 0.125, 0.375, 0.2364], ["Sb", 0.375, 0.125, 0.2364], ["As", 0.125, 0.875, 0.2364], ["Sb", 0.375, 0.625, 0.2364], ["As", 0.625, 0.375, 0.2364], ["Sb", 0.875, 0.125, 0.2364], ["As", 0.625, 0.875, 0.2364], ["Sb", 0.875, 0.625, 0.2364], ["Ga", 0.0087, 0.25, 0.1891], ["Ga", 0.2413, 0.0, 0.1891], ["Ga", 0.0087, 0.75, 0.1891], ["Ga", 0.2413, 0.5, 0.1891], ["Ga", 0.5087, 0.25, 0.1891], ["Ga", 0.7413, 0.0, 0.1891], ["Ga", 0.5087, 0.75, 0.1891], ["Ga", 0.7413, 0.5, 0.1891], ["As", 0.125, 0.125, 0.1418], ["Sb", 0.375, 0.375, 0.1418], ["As", 0.125, 0.625, 0.1418], ["Sb", 0.375, 0.875, 0.1418], ["As", 0.625, 0.125, 0.1418], ["Sb", 0.875, 0.375, 0.1418], ["As", 0.625, 0.625, 0.1418], ["Sb", 0.875, 0.875, 0.1418], ["Ga", 0.0118, 0.0036, 0.0931], ["Ga", 0.2367, 0.2563, 0.0904], ["Ga", 0.0023, 0.5051, 0.0956], ["Ga", 0.2407, 0.7512, 0.0953], ["Ga", 0.5096, 0.0082, 0.0898], ["Ga", 0.7331, 0.2539, 0.0936], ["Ga", 0.5146, 0.4949, 0.0942], ["Ga", 0.7372, 0.7496, 0.0954], ["As", 0.1011, 0.3791, 0.0452], ["Sb", 0.3822, 0.1454, 0.0365], ["As", 0.1384, 0.8832, 0.0462], ["Sb", 0.3676, 0.62, 0.0484], ["As", 0.6148, 0.3696, 0.0456], ["Sb", 0.8669, 0.1202, 0.0462], ["As", 0.6315, 0.8708, 0.0439], ["Sb", 0.8702, 0.6297, 0.0476], ["Ga", 0.9477, 0.2824, 0.9979], ["Ga", 0.2746, 0.9862, 0.9941], ["Ga", 0.0119, 0.7585, 0.0064], ["Ga", 0.1978, 0.5323, 0.0057], ["Ga", 0.4778, 0.2378, 0.966], ["Ga", 0.7979, 0.9469, 0.9989], ["Ga", 0.4752, 0.7722, 0.0049], ["Ga", 0.7473, 0.4892, 0.0031], ["Hf", 0.2776, 0.1146, 0.8873], ["O", 0.479, 0.1348, 0.5898], ["O", 0.0152, 0.5262, 0.7132], ["O", 0.4879, 0.5544, 0.8789], ["O", 0.1439, 0.0363, 0.6462], ["Y", 0.8151, 0.0342, 0.8188], ["O", 0.673, 0.8494, 0.6069], ["O", 0.2422, 0.5423, 0.6179], ["O", 0.3395, 0.1558, 0.8225], ["O", 0.9751, 0.6434, 0.6175], ["O", 0.8335, 0.8502, 0.8595], ["Hf", 0.9157, 0.9155, 0.9094], ["Hf", 0.8296, 0.0365, 0.6406], ["O", 0.9373, 0.0588, 0.8755], ["O", 0.5246, 0.0162, 0.6704], ["O", 0.694, 0.1812, 0.519], ["O", 0.9091, 0.8869, 0.6658], ["O", 0.0935, 0.6408, 0.9791], ["Y", 0.7944, 0.7178, 0.6411], ["O", 0.8578, 0.3768, 0.5074], ["Y", 0.1745, 0.1067, 0.781], ["O", 0.5325, 0.2519, 0.8109], ["O", 0.1283, 0.5005, 0.7872], ["O", 0.5181, 0.3841, 0.9502], ["O", 0.0326, 0.4059, 0.8975], ["O", 0.6258, 0.6496, 0.4887], ["O", 0.9901, 0.3109, 0.8233], ["Y", 0.6968, 0.3501, 0.9232], ["O", 0.4042, 0.5755, 0.6819], ["O", 0.4823, 0.8149, 0.7218], ["Hf", 0.3279, 0.8596, 0.7519], ["Y", 0.0935, 0.0286, 0.5651], ["O", 0.9167, 0.1648, 0.6629], ["O", 0.1783, 0.0099, 0.8433], ["Y", 0.8735, 0.4761, 0.5795], ["O", 0.7206, 0.2699, 0.6985], ["O", 0.3747, 0.8567, 0.4878], ["O", 0.9993, 0.2071, 0.9511], ["O", 0.3066, 0.6854, 0.7645], ["O", 0.6877, 0.5486, 0.9502], ["O", 0.4784, 0.7059, 0.95], ["Hf", 0.1406, 0.8442, 0.8418], ["O", 0.0243, 0.7274, 0.8186], ["O", 0.5078, 0.3982, 0.6232], ["O", 0.3581, 0.2341, 0.9235], ["Y", 0.6208, 0.7249, 0.5553], ["Hf", 0.8748, 0.1827, 0.7276], ["O", 0.697, 0.0746, 0.6037], ["Hf", 0.6667, 0.4008, 0.6578], ["O", 0.9212, 0.019, 0.7606], ["O", 0.4697, 0.9112, 0.7979], ["O", 0.6396, 0.0225, 0.8447], ["Hf", 0.8193, 0.3516, 0.8191], ["O", 0.7085, 0.8173, 0.6978], ["Hf", 0.5463, 0.9803, 0.6059], ["O", 0.6703, 0.6187, 0.7647], ["O", 0.6945, 0.6701, 0.8537], ["Hf", 0.6141, 0.5323, 0.8168], ["O", 0.9079, 0.013, 0.5845], ["O", 0.2244, 0.484, 0.9506], ["Y", 0.1004, 0.6692, 0.7525], ["O", 0.4176, 0.2796, 0.7371], ["Hf", 0.1353, 0.3986, 0.8412], ["O", 0.0533, 0.2022, 0.7301], ["Y", 0.5832, 0.2841, 0.5644], ["O", 0.2073, 0.7229, 0.5174], ["O", 0.7794, 0.1981, 0.7855], ["Y", 0.3375, 0.6063, 0.828], ["O", 0.458, 0.4817, 0.79], ["O", 0.8327, 0.3748, 0.9749], ["O", 0.2719, 0.8603, 0.6907], ["O", 0.4324, 0.6839, 0.5794], ["O", 0.7644, 0.9694, 0.9412], ["Hf", 0.0774, 0.5558, 0.9192], ["O", 0.3028, 0.2191, 0.6452], ["Y", 0.3693, 0.4246, 0.9158], ["Hf", 0.495, 0.0776, 0.814], ["O", 0.719, 0.8902, 0.7793], ["O", 0.2791, 0.031, 0.5558], ["O", 0.4002, 0.8946, 0.9806], ["Y", 0.0961, 0.8598, 0.6577], ["Y", 0.3773, 0.385, 0.6786], ["O", 0.2028, 0.2993, 0.784], ["Hf", 0.9857, 0.2261, 0.8905], ["O", 0.5062, 0.6909, 0.8108], ["O", 0.0608, 0.8433, 0.8981], ["Y", 0.4969, 0.6302, 0.7366], ["O", 0.6892, 0.404, 0.7778], ["Hf", 0.3122, 0.1874, 0.5804], ["O", 0.1063, 0.1048, 0.4928], ["Hf", 0.6015, 0.2776, 0.7472], ["Y", 0.328, 0.7063, 0.6472], ["Y", 0.3966, 0.4965, 0.5749], ["O", 0.8207, 0.2623, 0.8768], ["O", 0.7566, 0.8284, 0.5166], ["O", 0.901, 0.3556, 0.7461], ["O", 0.173, 0.5645, 0.8689], ["Y", 0.0956, 0.2359, 0.6476], ["O", 0.1515, 0.8334, 0.593], ["O", 0.1492, 0.6859, 0.6802], ["Hf", 0.0761, 0.3773, 0.7429], ["O", 0.1392, 0.2043, 0.5816], ["Hf", 0.0896, 0.5362, 0.6506], ["O", 0.7604, 0.0324, 0.7037], ["O", 0.9902, 0.5545, 0.5295], ["O", 0.7544, 0.5401, 0.6719], ["O", 0.311, 0.4076, 0.8485], ["Hf", 0.597, 0.6461, 0.9118], ["O", 0.6073, 0.1804, 0.9402], ["O", 0.1649, 0.8619, 0.7754], ["O", 0.5449, 0.457, 0.5321], ["O", 0.5497, 0.9385, 0.5381], ["O", 0.3982, 0.8966, 0.6184], ["O", 0.0039, 0.4045, 0.6246], ["O", 0.915, 0.7251, 0.7374], ["Hf", 0.8452, 0.876, 0.7298], ["O", 0.5649, 0.8261, 0.889], ["O", 0.8638, 0.5289, 0.812], ["O", 0.9318, 0.631, 0.901], ["Y", 0.6072, 0.0168, 0.9126], ["O", 0.6934, 0.4318, 0.8601], ["O", 0.5719, 0.092, 0.7554], ["O", 0.7295, 0.3578, 0.6004], ["O", 0.3087, 0.0338, 0.7425], ["Hf", 0.6068, 0.8192, 0.825], ["Hf", 0.6003, 0.9458, 0.7192], ["O", 0.4309, 0.0224, 0.881], ["O", 0.154, 0.23, 0.8717], ["O", 0.3676, 0.3208, 0.5512], ["Hf", 0.8799, 0.6749, 0.8458], ["Y", 0.0458, 0.7274, 0.5478], ["O", 0.556, 0.4136, 0.7074], ["Y", 0.3786, 0.8542, 0.9112], ["O", 0.1742, 0.3882, 0.6889], ["O", 0.7476, 0.6222, 0.5853], ["Y", 0.3263, 0.0338, 0.6699], ["Y", 0.8279, 0.5399, 0.7386], ["O", 0.0147, 0.8971, 0.5178], ["O", 0.921, 0.8591, 0.9751], ["Y", 0.3225, 0.8473, 0.5556], ["Hf", 0.3769, 0.3187, 0.7971], ["O", 0.2855, 0.7739, 0.859], ["Y", 0.7593, 0.0026, 0.5404], ["O", 0.2483, 0.0002, 0.9345]]}, "definitions": "The barrier for holes is the channel's valence edge less the insulator's, and that for electrons is the insulator's conduction edge less the channel's. By our own rule, the glass's valence edge passes over one filled level for every 20 anions, which in oxides usually puts it 0.2 to 0.7 eV under the highest, and with nitrogen can put it further. Its conduction edge passes over up to as many empty levels that are spread over fewer than ten atoms.", "run_times": ["r²SCAN and HSE06 on the channel's crystal in our DFT code (8 atoms): 91 s on 16 vCPUs (AMD EPYC).", "melt, quench and vibrations of the glass with PET-MAD, 6 runs (99 atoms): 831 to 927 s each on 4 vCPUs (Intel Xeon).", "r²SCAN relaxation of the glass in our DFT code, 6 runs (99 atoms): 112 to 301 s each on 16 vCPUs (AMD EPYC, Intel Xeon).", "levels of the glass in our DFT code, once with HSE06 and twice with dielectric-dependent PBE0, 6 runs (99 atoms): 342 to 863 s each on 16 vCPUs (AMD EPYC, Intel Xeon).", "melt and quench of the insulator on the channel with PET-MAD, 10 runs (232 atoms): 831 to 1,155 s each on 16 vCPUs (Intel Xeon).", "r²SCAN relaxation of the stack in our DFT code, 10 runs (232 atoms): 315 to 903 s each on 16 vCPUs (AMD EPYC, Intel Xeon)."]}